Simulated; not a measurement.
{"formula": "Cs2LiCo(CN)6", "space_group": "Fm-3m", "property": "phonon spectrum", "method": {"name": "harmonic phonons by finite displacements in r²SCAN", "program": "Our DFT code for the forces and phonopy 4.13 for the interpolation, with our own scripts for the force constants and sums", "known_error": "In our tests of r²SCAN, 11 of 136 crystals with a measured structure had an imaginary mode, and in 7 crystals whose lowest mode was at 20i to 73i cm⁻¹, VASP's lay within 9 cm⁻¹ of it."}, "notes": ["The force constants are from frozen waves at 6 distinct wavevectors, on a superlattice that is at least 20 Å across.", "The LO–TO splitting is from Born charges and ε∞ found by perturbation theory in our DFT code with r²SCAN.", "The zone's boundary is listed only where a wave doubles the cell.", "The dispersion's lines are in the reciprocal axes of the conventional cell, and run from Γ up to the wave that doubles the primitive cell. A point with * is interpolated, which is least sure for the lowest branches, and can make a real mode imaginary. At ζ = 0 the longitudinal modes have their shift for that direction.", "A negative frequency is an imaginary one.", "The remaining notes are on the crystal's structure and ground state.", "The gap in r²SCAN is typically 20 to 30% too narrow, by our tests.", "r²SCAN puts the magnetic metals Cr, Fe and Co too low in energy beside many of their compounds, so this crystal's energy above the hull may be too high."], "caution": "Some of these results are doubtful; see the notes after them.", "values": {"has_imaginary_modes": true, "most_imaginary_frequency_cm-1": -28, "most_imaginary_at": "Γ", "highest_frequency_cm-1": 2224, "optical_frequencies_at_gamma_cm-1": [-28, -28, -28, 36, 36, 36, 44, 44, 44, 135, 135, 135, 180, 180, 180, 197, 197, 197, 320, 320, 320, 342, 342, 342, 432, 432, 442, 442, 442, 449, 464, 464, 464, 511, 511, 511, 588, 588, 588, 2189, 2189, 2189, 2200, 2200, 2224], "frequencies_at_zone_boundary_cm-1": {"X": [-25, 29, 29, 29, 36, 36, 54, 60, 60, 90, 96, 96, 135, 135, 137, 141, 148, 148, 165, 165, 203, 322, 322, 332, 342, 357, 357, 432, 434, 443, 443, 446, 446, 465, 467, 467, 507, 507, 511, 588, 588, 589, 2189, 2189, 2190, 2199, 2203, 2224], "L": [29, 29, 34, 34, 41, 41, 60, 60, 78, 96, 96, 98, 114, 114, 115, 147, 147, 148, 189, 189, 206, 304, 304, 348, 349, 360, 360, 439, 439, 442, 442, 446, 450, 462, 466, 466, 509, 509, 511, 586, 586, 589, 2188, 2188, 2193, 2200, 2200, 2224]}, "dispersion_cm-1": {"(ζ, 0, 0)": {"ζ = 0": [-28, -28, -28, 0, 0, 0, 36, 36, 36, 44, 44, 71, 135, 135, 135, 180, 180, 180, 197, 197, 197, 320, 320, 342, 342, 342, 350, 432, 432, 442, 442, 449, 452, 464, 464, 464, 511, 511, 511, 588, 588, 589, 2189, 2189, 2193, 2200, 2200, 2224], "ζ = 1/2": [-27, 20, 20, 33, 36, 36, 45, 50, 50, 61, 61, 97, 128, 128, 136, 152, 167, 167, 188, 188, 200, 316, 316, 338, 342, 354, 354, 432, 438, 442, 442, 445, 450, 464, 465, 465, 509, 509, 511, 588, 588, 589, 2189, 2189, 2192, 2199, 2202, 2224], "ζ = 1": [-25, 29, 29, 29, 36, 36, 54, 60, 60, 90, 96, 96, 135, 135, 137, 141, 148, 148, 165, 165, 203, 322, 322, 332, 342, 357, 357, 432, 434, 443, 443, 446, 446, 465, 467, 467, 507, 507, 511, 588, 588, 589, 2189, 2189, 2190, 2199, 2203, 2224]}, "(ζ, ζ, 0)": {"ζ = 0": [-28, -28, -28, 0, 0, 0, 36, 36, 36, 44, 44, 71, 135, 135, 135, 180, 180, 180, 197, 197, 197, 320, 320, 342, 342, 342, 350, 432, 432, 442, 442, 449, 452, 464, 464, 464, 511, 511, 511, 588, 588, 589, 2189, 2189, 2193, 2200, 2200, 2224], "ζ = 1/2": [25, 31, 33, 33, 42, 44, 57, 60, 62, 64, 96, 102, 103, 126, 143, 145, 149, 153, 184, 191, 197, 308, 315, 340, 349, 356, 358, 435, 439, 442, 443, 445, 449, 464, 465, 466, 509, 510, 510, 586, 588, 589, 2188, 2189, 2191, 2200, 2201, 2223], "ζ = 1": [-25, 29, 29, 29, 36, 36, 54, 60, 60, 90, 96, 96, 135, 135, 137, 141, 148, 148, 165, 165, 203, 322, 322, 332, 342, 357, 357, 432, 434, 443, 443, 446, 446, 465, 467, 467, 507, 507, 511, 588, 588, 589, 2189, 2189, 2190, 2199, 2203, 2224]}, "(ζ, ζ, ζ)": {"ζ = 0": [-28, -28, -28, 0, 0, 0, 36, 36, 36, 44, 44, 71, 135, 135, 135, 180, 180, 180, 197, 197, 197, 320, 320, 342, 342, 342, 350, 432, 432, 442, 442, 449, 452, 464, 464, 464, 511, 511, 511, 588, 588, 589, 2189, 2189, 2193, 2200, 2200, 2224], "ζ = 1/4*": [22, 22, 35, 35, 35, 38, 41, 41, 41, 57, 57, 85, 122, 136, 136, 161, 161, 168, 194, 194, 203, 310, 310, 345, 348, 353, 353, 435, 435, 442, 442, 448, 450, 463, 465, 465, 510, 510, 511, 587, 587, 589, 2189, 2189, 2193, 2200, 2200, 2224], "ζ = 1/2": [29, 29, 34, 34, 41, 41, 60, 60, 78, 96, 96, 98, 114, 114, 115, 147, 147, 148, 189, 189, 206, 304, 304, 348, 349, 360, 360, 439, 439, 442, 442, 446, 450, 462, 466, 466, 509, 509, 511, 586, 586, 589, 2188, 2188, 2193, 2200, 2200, 2224]}}, "density_of_states": {"bin_width_cm-1": 200, "percent_of_modes": [43, 13, 31, 0, 0, 0, 0, 0, 0, 0, 8, 5], "percent_imaginary": 0.4}, "mean_frequency_cm-1": null, "zero_point_energy_meV_per_atom": null, "vibrational_entropy_J_per_K_mol_atoms": null, "isochoric_heat_capacity_J_per_K_mol_atoms": null}, "structure": {"cell": {"a": 10.463}, "sites": [["Cs", "8c", 0.25, 0.25, 0.25], ["Li", "4a", 0, 0, 0], ["Co", "4b", 0.5, 0.5, 0.5], ["C", "24e", 0.3213, 0, 0], ["N", "24e", 0.2103, 0, 0]], "relaxed_in": "r²SCAN", "starting_structure": "a calculated one from the Materials Project"}, "ground_state": {"method": "r²SCAN", "program": "our DFT code", "energy_above_hull_meV_per_atom": 49, "magnetic_order": "none"}, "notes_on_the_results": {"notes": ["There are imaginary modes at 3 of the 6 wavevectors that were calculated. The lowest calculated mode is 28i cm⁻¹ at Γ. It has 77% of its kinetic energy on N and 23% on C. N moves furthest. So the crystal would distort at 0 K, unless zero-point motion prevents it. Heat can make such a structure stable, which harmonic phonons can't show.", "The optical frequencies at Γ are without the shift of the longitudinal modes, which takes none above the highest.", "The sums over the modes don't count as values, since they need every mode to be real. With every imaginary mode, which is 0.4% of all, taken as a real one of the same size, the sums over the zone give a mean frequency of 512 cm⁻¹, a zero-point energy of 95.2 meV per atom, and at 298 K an entropy of 26.5 and a heat capacity of 18.2 J/(K·mol of atoms). The lowest gap in the spectrum runs from 206 to 304 cm⁻¹."]}, "run_times": {"this_property": ["Our DFT code, r²SCAN single point, 7 runs (16 atoms, 4×4×4 k-mesh): 11 to 33 s each on 4 vCPUs (AMD EPYC), summing to 3.1 min.", "Our DFT code, r²SCAN single point, 30 runs: from 14 s (32 atoms, 32 k-points) to 28 s (64 atoms, 16 k-points) on 16 vCPUs, summing to 10 min.", "Our DFT code, r²SCAN DFPT permittivity and Born charges with their ground state (16 atoms, 3×3×3 k-mesh, further k-points of its own for the field's response): 21 s on 4 vCPUs (AMD EPYC).", "phonopy, phonon spectrum and thermal properties from given force constants (16 atoms): 4 s on 4 vCPUs (AMD EPYC).", "phonopy, phonon density of states from given force constants (16 atoms): 4 s on 4 vCPUs (AMD EPYC).", "phonopy, phonon dispersion from given force constants (16 atoms): 2 s on 4 vCPUs (AMD EPYC).", "Together these used 3.0 vCPU-hours."]}}